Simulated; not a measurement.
{"formula": "CaLaTe2", "space_group": "R-3m", "property": "electric field gradients and quadrupole couplings", "method": {"name": "r²SCAN+rVV10", "program": "dft", "known_error": "In our tests on 74 crystals, 83 quadrupole couplings of various elements lay typically 10% from the measured ones, and within 25% four times in five, though small ones can be far off."}, "notes": ["The gradients are for atoms at rest. Vzz is the tensor's principal value of largest size. A coupling is the size of eQVzz/h, for the isotope's tabulated quadrupole moment Q (Stone, IAEA, INDC(NDS)-0833, 2021).", "Spin–orbit coupling is left out, which can move the gradients at and beside Te. In our tests it moved some heavy elements' by next to nothing, and Bi's in Bi₂Se₃ by over half."], "caution": "Some of these results are doubtful; see the notes after them.", "structure": {"cell": {"a": 4.489, "c": 22.464}, "sites": [["Ca", "3a", 0, 0, 0], ["La", "3b", 0, 0, 0.5], ["Te", "6c", 0, 0, 0.2537]], "relaxed_in": "r²SCAN+rVV10", "starting_structure": "a calculated one from the Alexandria database"}, "values": {"sites": {"Ca": {"Vzz_1e21_V_per_m2": 0.05, "asymmetry": 0.0, "isotope": "43Ca", "quadrupole_coupling_size_MHz": 0.049, "highest_NQR_line_MHz": 0.011}, "La": {"Vzz_1e21_V_per_m2": -0.88, "asymmetry": 0.0, "Vzz_axis": "along c", "isotope": "139La", "quadrupole_coupling_size_MHz": 4.4, "highest_NQR_line_MHz": 0.943}, "Te": {"Vzz_1e21_V_per_m2": 0.42, "asymmetry": 0.0}}}, "ground_state": {"method": "r²SCAN+rVV10", "program": "dft", "energy_above_hull_meV_per_atom": 40, "magnetic_order": "none"}, "notes_on_the_results": {"notes": ["At Ca and Te, a coarser mesh of k-points may change the gradient by up to a quarter, or by 0.04 × 10²¹ V/m² where it is small."]}, "run_times": {"this_property": ["r²SCAN+rVV10 single point with electric field gradients, 2 runs (4 atoms): 16 s (2,916 k-points) and 17 s (8,000 k-points) on 16 vCPUs."]}}